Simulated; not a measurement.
{"formula": "CaSc2O4", "space_group": "Fd-3m", "property": "point defect", "of": {"defect": "Yb on Ca's site"}, "method": {"name": "r²SCAN supercell at one k-point, searched from several starting structures in PBEsol, corrected for its size, and set against HSE06's band edges", "program": "VASP 6.6.1, with our DFT code for the band edges and the permittivity, and pydefect 0.10.1 for the correction", "known_error": "Levels of a 4f shell weren't checked against measurement, but in r²SCAN Eu's lay 1.1 and 2.9 eV nearer the valence band, in two crystals, than an empirical model of spectra puts them; formation energies were 0.5 eV off for Schottky and Frenkel pairs, nearly all in halides, and a like calculation of neutral oxygen vacancies was 0.8 eV off."}, "notes": ["An electron that might trap itself beside it wasn't sought. Only the nearest neighbours are listed, so longer bonds may be left out.", "The remaining notes are on the crystal's structure and ground state.", "The gap in r²SCAN is typically 20 to 30% too narrow, by our tests."], "caution": "Some of these results are doubtful; see the notes after them.", "structure": {"origin_choice": 2, "cell": {"a": 9.068}, "sites": [["Ca", "8a", 0.125, 0.125, 0.125], ["Sc", "16d", 0.5, 0.5, 0.5], ["O", "32e", 0.2662, 0.2662, 0.2662]], "relaxed_in": "r²SCAN", "starting_structure": "a calculated one from the Open Quantum Materials Database"}, "values": {"stable_charges": null, "transition_levels": null, "formation_energy_with_fermi_level_at_valence_band_top_eV": null, "formation_energy_with_fermi_level_in_mid_gap_eV": null}, "ground_state": {"method": "r²SCAN", "program": "our DFT code", "energy_above_hull_meV_per_atom": 25, "magnetic_order": "none"}, "notes_on_the_results": {"notes": ["Charges from +2 to −2 were calculated, in a supercell of 84 atoms whose images lie 11.1 Å apart. There, at one mean-value k-point, away from Γ, VASP relaxed 14 defect structures with PBEsol, and then, with r²SCAN, the best at each charge that the defect held. A relaxation stops, often at its first step in the second functional, once it is predicted to gain under 4 meV more in the first or 8 meV in the second, and that gain is counted. One that runs out of steps may have up to 50 meV left. The size correction (after Kumagai and Oba) uses a static permittivity of 16.3.", "The band edges are HSE06's, by our DFT code, 5.6 eV apart. Aligned by the mean electrostatic potential, HSE06's valence-band top lies 0.70 eV below r²SCAN's, and its conduction-band bottom 0.55 eV above r²SCAN's, whose gap is 4.32 eV with the supercell's settings. Unless it is said below, a deep level stays put while those edges move, so its depth changes by that edge's shift.", "The defect's levels aren't settled, since at a charge of +2, +1 and −2 a run didn't finish or didn't settle.", "The study goes on without counting those runs of the defect, so none of the numbers below is settled. That leaves no calculated state at a charge of +2, +1 and −2, though one there may be stable. It may lie far lower, so any formation energy below may be far too high, and any charge beyond those that were calculated is a guess. The states that are counted give no level in the gap.", "At a charge of 0, it has 4 O at 2.19 Å, where Ca had 4 O at 2.22 Å.", "Formation energy, not settled: −0.06 eV with the Fermi level in mid-gap (−0.06 eV at the valence-band top and −0.06 eV at the conduction-band bottom), under the conditions of growth that favour the defect most, with chemical potentials, counted from the elements at 0 K, of −1.11 eV for Yb and −1.06 eV for Ca, in equilibrium with solid CaO from the Materials Project, solid Sc₂O₃ from the Materials Project and solid YbSc₂O₄ (structure by analogy). Where the energy is below zero, the defect would form until it had moved the Fermi level. These energies put the crystal 8 meV per atom above its competing phases of other formulas, which is within the functional's error, so it is taken as level with them, which narrows the chemical potentials' range or fixes them.", "At a charge of +2, +1, 0 and −2 at least one starting structure didn't settle, or rearranged the whole cell, and is left out. Where Yb has a partly filled d or f shell, its levels are less sure, since r²SCAN misplaces such a shell. Spin–orbit coupling is left out, though it is strong in the f shell of Yb. Not every starting structure settled in the search for a distortion that traps a hole at a charge of 0, so a lower state at a charge of +1 may have been missed.", "The remaining notes are on the crystal's structure and ground state.", "The crystal lies 25 meV per atom above another structure of this formula, a measured one (COD 1528585) in space group Pnma."]}, "run_times": {"this_property": ["Our DFT code, r²SCAN single point (14 atoms, 4×4×4 k-mesh): 6 s on 4 vCPUs (Intel Xeon).", "Our DFT code, HSE06 single point with band energies (14 atoms, 3×3×3 k-mesh, bands at 1 k-point): 11 s on 16 vCPUs (Intel Xeon).", "Our DFT code, r²SCAN single point with band energies (14 atoms, 5×5×5 k-mesh, bands at 4 k-points): 6 s on 4 vCPUs (Intel Xeon).", "Our DFT code, r²SCAN DFPT Γ-point phonons, permittivity and Born charges with their ground state (14 atoms, 4×4×4 k-mesh, further k-points of its own for the field's response): 21 s on 16 vCPUs (AMD EPYC).", "pydefect, finite-size charge corrections, 4 runs: 1 to 2 s each on 4 vCPUs, summing to 7 s.", "Its runs, timed or not, include those on the perfect crystal, and any on an element, but not those behind its hull of competing phases."]}}